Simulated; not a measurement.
{"formula": "NaAg2TcF8", "space_group": "P2/m", "property": "effective masses", "method": {"name": "r²SCAN+rVV10 without spin–orbit coupling or phonons, as the bare bands' conductivity masses, averaged over each edge's carriers at 300 K", "program": "The DFT code and BoltzTraP2 26.3.1", "known_error": "We have no test on magnets, whose masses depend strongly on the functional."}, "notes": ["A carrier's mass is the harmonic mean over directions.", "The distance to the next band is the least at one k-point, among the states within 0.1 eV of the edge.", "The moments are held in their order, which a real crystal may have lost at 300 K. Another order, even of nearly the same energy, can halve or double a heavy mass.", "Values are capped at 50 mₑ. A heavier mass is only rough, and the interpolation's noise can make it far too light.", "The remaining notes are on the crystal's structure and ground state.", "Without a U, the gap in r²SCAN+rVV10 of a compound with moments on an open d shell can be several times too narrow.", "r²SCAN+rVV10 can choose the wrong magnetic order, or give one to a crystal that really has none."], "caution": "Some of these results are doubtful; see the notes after them.", "values": {"electron_mass_mₑ": 2.6, "electron_masses_by_direction_mₑ": {"along b": 0.97, "along [101]": 8.7, "at 7° from [10−1]": "over 50"}, "electron_density_of_states_mass_mₑ": 5.9, "effective_density_of_conduction_states_at_300_K_per_cm3": 3.6e+20, "distance_to_the_next_conduction_band_of_its_spin_eV": 1.87, "hole_mass_mₑ": 1.4, "hole_masses_by_direction_mₑ": {"along b": 0.62, "along [101]": 2.1, "at 7° from [10−1]": "over 50"}, "hole_density_of_states_mass_mₑ": 3.2, "effective_density_of_valence_states_at_300_K_per_cm3": 1.4e+20, "distance_to_the_next_valence_band_of_its_spin_eV": 0.31}, "structure": {"cell": {"a": 4.662, "b": 6.982, "c": 5.274, "beta": 96.67}, "sites": [["Na", "1a", 0, 0, 0], ["Ag", "2l", 0.5, 0.2476, 0.5], ["Tc", "1b", 0, 0.5, 0], ["F", "2m", 0.3968, 0, 0.2596], ["F", "2n", 0.3657, 0.5, 0.2233], ["F", "4o", 0.1129, 0.2951, 0.7856]], "relaxed_in": "r²SCAN+rVV10", "starting_structure": "a calculated one from the Alexandria database"}, "ground_state": {"method": "r²SCAN+rVV10", "program": "dft", "energy_above_hull_meV_per_atom": 46, "magnetic_order": "antiferromagnetic"}, "notes_on_the_results": {"notes": ["Electrons: 0.97 mₑ along b, 8.71 along [101] and 860 at 7° from [10−1], with a harmonic mean of 2.61. Their density-of-states mass, with all bands and valleys, is 5.87 mₑ. At the edge's own wavevector, the next band of its spin lies 1.97 eV higher. Among the states within 0.1 eV of the edge, that vertical distance falls to about 1.87 eV.", "Holes: 0.62 mₑ along b, 2.12 along [101] and 2800 at 7° from [10−1], with a harmonic mean of 1.44. Their density-of-states mass, with all bands and valleys, is 3.22 mₑ. At the edge's own wavevector, the next band of its spin lies 0.51 eV lower. Among the states within 0.1 eV of the edge, that vertical distance falls to about 0.31 eV.", "The gap of these bands, 0.17 eV, is well under HSE06's, 0.80, so their edges may be other states than the real ones, or have other shapes.", "The magnetic cell is twice as large as the crystal's primitive cell. That folds the bands, so the next band can be the same one, brought from another wavevector.", "The remaining notes are on the crystal's structure and ground state.", "The crystal's relaxation moved far from the starting structure."]}, "run_times": {"this_property": ["r²SCAN+rVV10 single point with band energies, 5 runs (24 atoms, 280 k-points, spin-polarised): from 58 s (bands at 53 k-points) to 3.4 min (bands at 283 k-points) on 16 vCPUs (Intel Xeon), summing to 10 min.", "BoltzTraP2, band interpolation and Boltzmann transport (24 atoms, 8 bands, 553 irreducible k-points): 7 s on 4 vCPUs (AMD EPYC).", "Together these used 2.8 vCPU-hours."]}}